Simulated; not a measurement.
{"step": "CH3N(CH3)CH2CHN(CH3)CH3* → CH3N(CH3)CH2CN(CH3)CH3* + H*", "face": "Ni(111)", "about": "Part of a network of reactions for the thermal atomic layer deposition of Ni on itself. The slab was cut from the crystal at rev-vdW-DF2's lattice (a = 3.497 Å), and is 6.1 Å thick, with its lowest 50% of atoms held. It's a magnet in rev-vdW-DF2, with up to 0.7 μB on an atom, and the learned potentials that proposed its structures take no spin. In rev-vdW-DF2's tests of this slab with Cl, CO and an adatom, a finer k-mesh than the energies' moved an energy of adsorption by up to 0.01 eV (0.8%), a wider cell (where the site was the same) by 0.007 eV (0.4%), and more held layers by 0.01 eV (0.6%), where the percentages are of those energies' mean size. r²SCAN+rVV10 makes the clean slab a stronger magnet than rev-vdW-DF2 does (0.81 μB an atom against 0.65), and can stand apart on it: counted from CH₄ and H₂, it puts a C atom 0.48 eV higher, against at most 0.13 on the pure metals without spin.", "method": "Plane-wave PAW DFT in our DFT code. rev-vdW-DF2 made the structures and vibrations, from starts that learned potentials proposed, and r²SCAN+rVV10, optB88-vdW and RPBE are single points on those structures. optB88-vdW is close kin to rev-vdW-DF2, so their agreement shows little, and RPBE has no dispersion, so it binds large fragments too weakly. A star marks what is adsorbed. Each fragment is alone in its cell on a clean face, where a film that grows is crowded and rough. Energies are electronic, with no zero-point energy unless they say so. The slab is Ni64, with its lowest 32 atoms held, in a cell of 0.85 nm² by 25 Å, with a dipole correction. Its k-mesh is 2×2 shifted for structures and 3×3 shifted for energies, which are extrapolated from a Gaussian smearing of 0.2 eV. Each energy had a search for lower electronic states. rev-vdW-DF2's also tested for a magnet, and the other methods have spin only where it found one. Wavenumbers are with the slab held still, so by the reduced mass the stretch of a bond to one of its atoms is too low, by up to about half where that atom is much the lighter. Reactants and products are each at their lowest found, and apart, from runs that aren't among those timed here. Atoms count as bonded within 1.22 times the sum of their covalent radii plus 0.1 Å, and hollows of different stacking aren't told apart.", "search": "The learned potential PET-MAD began 18 scans and 40 guesses with the bonds half made, and refined the lowest, which it also tried at 24 other places. Another learned potential climbed from 32 copies of the lowest tops. DFT tried 1 of the lowest paths, and a lower one may exist. Moves between sites and conformers are taken to be faster than the step. One calculator jumped between all these structures, which is the likely cause of any warning on its trajectory's energy.", "known_errors": ["Against 15 barriers of small molecules on Ru, Rh, Ir and NiAl, derived from measurements (three are those of functionals that match molecular beams, one of them RPBE), the mean absolute error was 0.41 eV (46% of the mean size) in rev-vdW-DF2, 0.50 (55%) in r²SCAN+rVV10, 0.35 (39%) in optB88-vdW and 0.16 (18%) in RPBE. On average rev-vdW-DF2 put the 7 from the gas 0.56 eV (77%) too low, the 5 splittings on the surface 0.29 eV (31%) too low and the 3 recombinations 0.28 eV (22%) too high. In rev-vdW-DF2, 29 differences between them of over 0.2 eV (0.87 on average) were 58% off, and 86% had the right sign. So rev-vdW-DF2 missed our pass mark (0.2 eV and 25%, with differences under 50% off and 85% right in sign). RPBE met it. Trends between faces are barely tested. No measured case had a halogen, a precursor or a large ligand, or was on Mo or a silicide.", "A random 162 steps were searched again on PET-MAD alone, about three times as hard and from another seed. In rev-vdW-DF2 its top was over 0.1 eV lower (about 14% of a typical barrier) in 24, and that much higher in 11. Only 10 of the lower ones were converged saddles that lead to the products, and those were at most 0.5 eV lower.", "As a test of the program alone, VASP made r²SCAN+rVV10 single points on the same structures for 1099 steps of smaller fragments without spin. Its barriers differed from our DFT code's by a mean 0.004 eV (0.6% of their mean size), and by at most 0.03."], "outcome": "The top is a saddle that was converged on DFT's forces, with a negative curvature along its mode. DFT relaxations from its two sides gave the structures before and after it. Those could stop at 0.05 eV/Å, so either may be a shelf and no true minimum.", "top_above_the_reactants_eV": {"rev-vdW-DF2": 0.5, "r²SCAN+rVV10": 0.45, "optB88-vdW": 0.59, "RPBE": 0.58, "range": "0.14 eV, 26% of their mean size (0.14 eV without RPBE)"}, "reaction_energy_eV": {"rev-vdW-DF2": -0.22, "r²SCAN+rVV10": -0.26, "optB88-vdW": -0.14, "RPBE": -0.16, "range": "0.12 eV, 62% of their mean size (0.12 eV without RPBE)", "signs": "agree"}, "rates": {"about": "By transition-state theory, at kT/h over the highest in free energy of the top and the two sides, with no tunnelling, diffusion or count of equivalent paths. Where two fragments meet, a constant is per site, and is to be multiplied by both coverages. The adsorbate's atoms vibrate harmonically on a rigid slab, with imaginary modes and those under 50 cm⁻¹ raised to that, which understates the entropy of what is loosely bound.", "°C": [200, 300, 400], "forward": {"rev-vdW-DF2_zero_point_change_to_the_top_eV": -0.16, "rev-vdW-DF2_prefactor_over_the_top_at_300_°C_per_s": "1.1e+13", "log10_rate_constant_per_s": {"rev-vdW-DF2": [9.4, 10.1, 10.6], "r²SCAN+rVV10": [9.8, 10.5, 10.9], "optB88-vdW": [8.3, 9.2, 9.9], "RPBE": [8.5, 9.3, 9.9], "range": [1.5, 1.3, 1.0], "range_without_RPBE": [1.5, 1.3, 1.0]}}, "backward": {"rev-vdW-DF2_zero_point_change_to_the_top_eV": -0.01, "rev-vdW-DF2_prefactor_over_the_top_at_300_°C_per_s": "7.4e+12", "log10_rate_constant_per_s": {"rev-vdW-DF2": [5.2, 6.6, 7.6], "r²SCAN+rVV10": [5.3, 6.7, 7.6], "optB88-vdW": [5.1, 6.5, 7.5], "RPBE": [5.0, 6.4, 7.4], "range": [0.3, 0.3, 0.2], "range_without_RPBE": [0.2, 0.2, 0.1]}}}, "in_rev-vdW-DF2": {"apart": {"CH3N(CH3)CH2CHN(CH3)CH3*": "N to 1 Ni (×2); C to 1 Ni", "CH3N(CH3)CH2CN(CH3)CH3*": "N to 1 Ni (×2); C to 2 Ni", "H*": "H to 3 Ni"}, "along_the_path": {"before": {"eV_against_the_top_on_the_structures_mesh": -0.44, "parting_C10–H11_Å": 1.14, "bonded": "N to 1 Ni (×2); C to 2 Ni; H to 1 Ni"}, "top": {"eV_against_the_top_on_the_structures_mesh": 0.0, "parting_C10–H11_Å": 1.68, "bonded": "N to 1 Ni (×2); C to 2 Ni; H to 1 Ni"}, "after": {"eV_against_the_top_on_the_structures_mesh": -0.65, "parting_C10–H11_Å": 2.84, "bonded": "N to 1 Ni (×2); C to 2 Ni; H to 3 Ni"}}, "at_the_top": {"bonds_to_the_slab_Å": {"N5–Ni(s)": [2.03], "C10–Ni(s)": [1.92, 1.97], "H11–Ni(s)": [1.49], "N15–Ni(s)": [2.13]}, "own_bonds_Å": {"C1–N5": 1.48, "N5–C6": 1.48, "N5–C10": 1.49, "C10–C12": 1.53, "C12–N15": 1.49, "N15–C16": 1.48, "N15–C20": 1.48}, "bader_charge_e": -0.26, "bader_charges_e": {"C1": 0.28, "N5": -0.92, "C6": 0.29, "C10": 0.01, "C12": 0.3, "N15": -0.91, "C16": 0.28, "C20": 0.28}, "work_function_eV": {"clean": 5.33, "with_it": 3.34}, "d_band_centre_of_the_bonded_atoms_when_clean_eV": -1.46, "moment_of_the_cell_μB": {"clean": 41.45, "with_it": 40.28}, "largest_move_of_a_slab_atom_Å": 0.2, "wavenumbers_cm-1": "840i 80 101 111 134 172 192 198 212 253 266 284 292 305 316 376 429 448 464 507 529 578 603 788 851 916 934 972 988 995 1032 1068 1076 1114 1128 1140 1151 1196 1217 1255 1321 1367 1376 1394 1397 1407 1411 1414 1417 1427 1429 1433 1437 1437 1910 2829 2864 2870 2876 2881 2950 2955 2959 2962 2970 2996 3005 3005 3006", "structure_Å": "C1 0.00 0.00 2.83; H2 -0.10 -0.96 2.31; H3 0.38 -0.17 3.85; H4 -0.99 0.48 2.88; N5 0.91 0.89 2.06; C6 1.12 2.12 2.86; H7 0.14 2.59 3.03; H8 1.76 2.82 2.31; H9 1.59 1.88 3.84; C10 2.15 0.20 1.58; H11 3.19 1.51 1.53; C12 2.83 -0.61 2.68; H13 2.23 -1.52 2.87; H14 2.88 -0.05 3.64; N15 4.20 -1.06 2.31; C16 4.46 -2.39 2.91; H17 3.73 -3.11 2.51; H18 4.38 -2.34 4.01; H19 5.47 -2.72 2.62; C20 5.20 -0.12 2.87; H21 5.04 0.89 2.49; H22 5.14 -0.12 3.98; H23 6.21 -0.44 2.56; Ni(s) 0.44 1.13 0.11; Ni(s) 1.75 -1.01 0.08; Ni(s) 3.00 1.10 0.11; Ni(s) 4.28 -1.09 0.18"}}, "run_times": ["a search for a fragment's poses with the learned potential PET-MAD (87 atoms): 477 s on 16 vCPUs (Intel Xeon).", "a search for a step's saddles with the learned potential PET-MAD (87 atoms): 573 s on 16 vCPUs (AMD EPYC).", "rev-vdW-DF2 search for a saddle and its ends in our DFT code, with the learned potential PET-MAD choosing the steps (87 atoms): 626 s on 16 vCPUs (AMD EPYC).", "rev-vdW-DF2 relaxation of a slab in our DFT code (64 atoms): 78 s on 16 vCPUs (AMD EPYC).", "rev-vdW-DF2 single point on a slab in our DFT code, with a search for lower electronic states, 3 runs (64 to 87 atoms): 123 to 237 s each on 16 vCPUs (AMD EPYC).", "r²SCAN+rVV10 single point on a slab in our DFT code, with a search for lower electronic states, 2 runs (64 to 87 atoms): 859 to 889 s each on 16 vCPUs (AMD EPYC, Intel Xeon).", "optB88-vdW single point on a slab in our DFT code, with a search for lower electronic states, 2 runs (64 to 87 atoms): 342 to 463 s each on 16 vCPUs (Intel Xeon).", "RPBE single point on a slab in our DFT code, with a search for lower electronic states, 2 runs (64 to 87 atoms): 187 s each on 16 vCPUs (Intel Xeon).", "searches for saddles and their ends with a learned potential, and not DFT (87 atoms): 9 s on one shared H100.", "rev-vdW-DF2 force constants of an adsorbate by finite differences in our DFT code, 4 runs (87 atoms): 765 to 3,100 s each on 16 vCPUs (AMD EPYC, Intel Xeon)."]}